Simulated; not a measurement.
{"material": "Hf0.5Zr0.5O2 with Al on 6.25% of the cation sites and W on 3.12% of the cation sites, stress-free", "series": ["Fluorite oxides with 2 Al on cation sites and 1 W on cation sites, in a cell of 32 formula units, stress-free: the host changes", "Hf0.5Zr0.5O2 with 2 X on cation sites and 1 W on cation sites, in a cell of 32 formula units, stress-free: the element X changes", "Hf0.5Zr0.5O2 with 2n Al on cation sites and n W on cation sites, in a cell of 32 formula units, stress-free: the number n changes"], "method": "Plane-wave PAW DFT in our DFT code, with static nuclei, in a neutral periodic cell of 32 formula units, Zr15Hf14Al2WO64. Structures were searched with the learned potential PET-MAD, which also proposed the steps, and relaxed on r²SCAN+rVV10's forces at the k-point (¼, ¼, ¼). Values in r²SCAN, PBEsol and LDA are each relaxed again in that functional, on its own lattice, and HSE06's are single points on the r²SCAN+rVV10 structures. Energies, gaps and charges are taken on four k-points that include Γ, after a search for lower electronic states, which also tries spin in the main method, and in the others if the gap is narrow. A gap is between the last filled and the first empty level there, a defect's included. The smooth cutoff is centred at 570 eV, or 510 eV in HSE06. The cell's edges are free and its angles held. The polar phase's long axis is a, its polar and spacer layers alternate along b, and its polar axis is c. Space groups are those of the pure oxides. The starting state was tested for a plateau by relaxing its atoms further, towards 0.001 eV/Å, and then its cell if they moved, and any fall of over 0.5 meV per formula unit was kept. The reversed states and any minimum on a route weren't tested so. The cations are in one fixed quasi-random arrangement. Coordinations are Hoppe's effective ones, with their weighted bond lengths. The dopants' and vacancies' sites aren't searched again in the reversed state, so it can differ in energy. Uniform reversal is a climbing elastic band on which the rows of anions along c are held in step, as is the ions' net shift along a and b. The atoms are otherwise free. A barrier is its top over the starting state. That top wasn't tested for a second unstable direction, so a lower way may lie beside it. The polarisation is half the charge that a reversal moves along c, by Berry phases. Those phases, and the images' and the reversed state's energies, are at (¼, ¼, ¼). The steepest slope is the field along c at which the band's own path would run downhill throughout. Nothing is relaxed in a field, so it only estimates the intrinsic coercive field. Real films switch by nuclei and moving walls, at lower fields. The free path holds no atoms, and its barrier depends on the cell's size. It was searched with PET-MAD, on which its way between the saddles rests. The other methods have only the saddle that is highest in the main one.", "known_errors": ["The checks against measurements give mean differences, for r²SCAN+rVV10 unless another method is named. Our marks were set beforehand. A value's is in brackets, and changes between compositions or stresses have to be within 50% of their size, with 80% going the right way.", "The polarisation by the tetragonal route, against spontaneous ones inferred from Y-doped HfO2 films: 12% off on 3 values (mark 20%). This met our marks.", "That polarisation, against √3 times the remanent one of (111) HfO2 films with Ce, Y or Zr: 2.1 times as large on 5 values (mark 20%); the changes are 46% off; 2 of 2 go the right way. This missed our marks. A remanent value counts only the part of a film that is polar and switches.", "The steepest slope of a uniform reversal's energy against its polarisation, on the route where it's least, against the coercive fields along c of (111) HfO2 films with Ce, Y or Zr: 7.7 times as large on 5 values (mark 50%). This missed our marks. Films switch by nuclei and moving walls.", "Barriers have no measured values. Other dopants weren't checked, nor the effects of vacancies or strain.", "VASP's r²SCAN+rVV10 differs by 4% on 22 barriers (of 74 meV per formula unit on average).", "In undoped crystals, on 24 barriers (of 106 meV per formula unit on average), the differences from the RPA are 5% for r²SCAN+rVV10, 7% for r²SCAN, 5% for PBEsol, 9% for LDA and 12% for HSE06.", "The free path is searched twice, the second time harder, and the lower sound one is kept. ", "Our DFT code warns that the Berry phases' mesh is coarse, but 2×2×4 k-points changed 15 polarisations by 0.3% at most.", "Another quasi-random arrangement of the dopants changed 48 uniform barriers by 11% on average, and 37 meV per formula unit at most."], "doubts": ["Some of these results are doubtful; see the notes after them."], "starting_state": {"r²SCAN+rVV10": {"a_b_c_A": [5.258, 5.004, 5.043], "volume_per_cation_site_A3": 33.17, "by_element": {"Al": {"coordination": 5.7, "bond_A": 1.962, "bader_charge_e": 2.6}, "Hf": {"coordination": 6.6, "bond_A": 2.123, "bader_charge_e": 2.73}, "Zr": {"coordination": 6.6, "bond_A": 2.138, "bader_charge_e": 2.69}, "W": {"coordination": 5.7, "bond_A": 1.936, "bader_charge_e": 3.14}, "O": {"coordination": 3.3, "bond_A": 2.109, "bader_charge_e": -1.36}}, "mean_anion_shifts_from_fluorite_A": {"tetragonal_along_a": 0.377, "polar_along_c": 0.253, "antipolar_along_c": 0.278}}, "gap_eV": {"r²SCAN+rVV10": 2.96, "HSE06": 4.02}}, "uniform_reversal": {"by the tetragonal structure": {"motion": "The threefold oxygens go back through their fluorite sites, and the same layers end polar.", "barrier_meV_per_formula_unit": {"r²SCAN+rVV10": 33.6, "r²SCAN": 30.6, "PBEsol": 34.1, "LDA": 36.4, "HSE06": 26.3}, "polarisation_uC_per_cm2": {"r²SCAN+rVV10": 47.9, "r²SCAN": 42.5, "PBEsol": 48.8, "LDA": 52.0}, "steepest_slope_as_a_field_there_and_back_MV_per_cm": {"r²SCAN+rVV10": [6.9, 8.6], "r²SCAN": [8.5, 7.2], "PBEsol": [7.3, 9.6], "LDA": [8.6, 10.4]}, "reversed_state's_energy_meV_per_formula_unit": {"r²SCAN+rVV10": 11.5, "r²SCAN": 13.1, "PBEsol": 10.2, "LDA": 10.6}, "r²SCAN+rVV10": {"tetragonal_minimum": "a distorted one, in which only 52% of the Hf and Zr that could have eight bonds keep them", "anions'_mean_travel_against_the_cations_A": 0.508, "effective_charge_of_an_anion_over_that_travel_e": -1.95, "images": {"charge_switched_uC_per_cm2": [0.0, 7.6, 14.6, 22.1, 27.6, 34.4, 41.1, 50.5, 62.4, 75.3, 80.9, 88.3, 95.8], "energy_meV_per_formula_unit": [0.0, 4.4, 13.5, 18.9, 16.4, 9.2, 4.4, 13.7, 26.6, 33.9, 31.4, 19.5, 11.5], "largest_force_left_eV_per_A": 0.07}}, "top": {"r²SCAN+rVV10": {"a_b_c_A": [5.266, 5.043, 5.046], "volume_per_cation_site_A3": 33.5, "by_element": {"Al": {"coordination": 4.1, "bond_A": 1.853, "bader_charge_e": 2.59}, "Hf": {"coordination": 6.4, "bond_A": 2.118, "bader_charge_e": 2.73}, "Zr": {"coordination": 6.1, "bond_A": 2.12, "bader_charge_e": 2.69}, "W": {"coordination": 5.1, "bond_A": 1.908, "bader_charge_e": 3.11}, "O": {"coordination": 3.0, "bond_A": 2.089, "bader_charge_e": -1.36}}, "mean_anion_shifts_from_fluorite_A": {"tetragonal_along_a": 0.363, "polar_along_c": -0.144, "antipolar_along_c": -0.145}}, "gap_eV": {"r²SCAN+rVV10": 3.13, "HSE06": 4.19}}}, "with the layers changing roles": {"motion": "The spacer layers turn polar as the polar ones turn into spacers. Halfway is the Pbcn structure, or the tetragonal one where the antipolar shift vanishes.", "barrier_meV_per_formula_unit": {"r²SCAN+rVV10": 50.7, "r²SCAN": 27.0, "PBEsol": 54.1, "LDA": 98.3, "HSE06": 14.8}, "HSE06_along_the_band": {"about": "The r²SCAN+rVV10 top is image 8, where the start is 0. HSE06 was run on each inner image whose r²SCAN+rVV10 energy over the start is positive and exceeds 80% of HSE06's at that top, and its highest counts as its top. Its own path wasn't relaxed.", "energy_by_image_meV_per_formula_unit": {"1": 0.4, "2": 8.8, "3": 14.1, "4": 7.7, "5": -1.4, "6": -8.3, "7": -1.7, "8": 9.6, "9": 14.8, "10": 12.5, "11": 4.9, "the band's end": 3.9}}, "another_way": "In r²SCAN+rVV10 this band keeps an antipolar shift halfway, as the Pbcn structure does. A second band to the same state, begun by the tetragonal structure, has a barrier of 35.2 meV per formula unit. So this route's other values aren't for the lowest way to that state.", "polarisation_uC_per_cm2": {"r²SCAN+rVV10": 44.4, "r²SCAN": 38.5, "PBEsol": 45.6, "LDA": 51.4}, "steepest_slope_as_a_field_there_and_back_MV_per_cm": {"r²SCAN+rVV10": [9.7, 9.4], "r²SCAN": [6.5, 5.9], "PBEsol": [9.8, 9.5], "LDA": [15.0, 12.1]}, "reversed_state's_energy_meV_per_formula_unit": {"r²SCAN+rVV10": 8.9, "r²SCAN": 6.5, "PBEsol": 9.5, "LDA": 10.6}, "antipolar_shift_near_halfway_A": {"r²SCAN+rVV10": 0.37, "r²SCAN": 0.37, "PBEsol": 0.37, "LDA": 0.34}, "r²SCAN+rVV10": {"anions'_mean_travel_against_the_cations_A": 0.473, "effective_charge_of_an_anion_over_that_travel_e": -1.94, "images": {"charge_switched_uC_per_cm2": [0.0, 9.4, 19.8, 29.5, 38.5, 42.8, 46.0, 49.8, 55.8, 62.2, 70.5, 79.8, 88.7], "energy_meV_per_formula_unit": [0.0, 7.9, 26.4, 43.5, 49.7, 48.5, 47.4, 48.5, 51.0, 47.9, 35.2, 17.5, 8.9], "largest_force_left_eV_per_A": 0.05}}, "top": {"r²SCAN+rVV10": {"a_b_c_A": [5.525, 4.966, 5.118], "volume_per_cation_site_A3": 35.11, "by_element": {"Al": {"coordination": 5.8, "bond_A": 1.946, "bader_charge_e": 2.6}, "Hf": {"coordination": 5.7, "bond_A": 2.077, "bader_charge_e": 2.73}, "Zr": {"coordination": 5.7, "bond_A": 2.097, "bader_charge_e": 2.7}, "W": {"coordination": 5.6, "bond_A": 1.9, "bader_charge_e": 3.18}, "O": {"coordination": 2.8, "bond_A": 2.066, "bader_charge_e": -1.36}}, "mean_anion_shifts_from_fluorite_A": {"tetragonal_along_a": 0.499, "polar_along_c": -0.048, "antipolar_along_c": 0.317}}, "gap_eV": {"r²SCAN+rVV10": 3.23, "HSE06": 4.28}}}, "across the cation planes": {"motion": "The threefold oxygens go on through a plane of cations, by the Pbcm structure. That moves charge the opposite way to the other two routes.", "barrier_meV_per_formula_unit": {"r²SCAN+rVV10": 152.2, "r²SCAN": 161.2, "PBEsol": 151.6, "LDA": 144.9, "HSE06": 183.3}, "polarisation_uC_per_cm2": {"r²SCAN+rVV10": 77.6, "r²SCAN": 81.9, "PBEsol": 76.7, "LDA": 72.9}, "steepest_slope_as_a_field_there_and_back_MV_per_cm": {"r²SCAN+rVV10": [14.5, 16.1], "r²SCAN": [15.1, 15.6], "PBEsol": [15.2, 15.6], "LDA": [15.2, 14.5]}, "reversed_state's_energy_meV_per_formula_unit": {"r²SCAN+rVV10": 8.7, "r²SCAN": 6.0, "PBEsol": 9.3, "LDA": 11.0}, "r²SCAN+rVV10": {"anions'_mean_travel_against_the_cations_A": 0.79, "effective_charge_of_an_anion_over_that_travel_e": -2.03, "images": {"charge_switched_uC_per_cm2": [0.0, 9.2, 22.2, 38.1, 55.9, 75.0, 98.1, 117.7, 133.8, 146.4, 155.3], "energy_meV_per_formula_unit": [0.0, 9.5, 44.2, 91.3, 135.7, 152.4, 131.8, 95.1, 48.0, 17.7, 8.7], "largest_force_left_eV_per_A": 0.06}}, "top": {"r²SCAN+rVV10": {"a_b_c_A": [5.247, 4.947, 4.974], "volume_per_cation_site_A3": 32.27, "by_element": {"Al": {"coordination": 5.1, "bond_A": 1.941, "bader_charge_e": 2.6}, "Hf": {"coordination": 6.3, "bond_A": 2.121, "bader_charge_e": 2.72}, "Zr": {"coordination": 6.2, "bond_A": 2.124, "bader_charge_e": 2.67}, "W": {"coordination": 5.6, "bond_A": 1.929, "bader_charge_e": 3.11}, "O": {"coordination": 3.0, "bond_A": 2.089, "bader_charge_e": -1.35}}, "mean_anion_shifts_from_fluorite_A": {"tetragonal_along_a": 0.367, "polar_along_c": 0.625, "antipolar_along_c": 0.627}}, "gap_eV": {"r²SCAN+rVV10": 2.94, "HSE06": 4.02}}}}, "easiest_uniform_route": {"r²SCAN+rVV10": "by the tetragonal structure or with the layers changing roles (within 2 meV)", "r²SCAN": "with the layers changing roles", "note": "r²SCAN+rVV10 counts the second band with the layers changing roles. The other methods have only the first bands."}, "lowest_free_path_found": {"search": "PET-MAD relaxed 14 paths, towards 3 reversed states. The one that was kept, by its r²SCAN+rVV10 top, began as the route with the layers changing roles, taken as a moving front. It has 2 high summits in PET-MAD, of which r²SCAN+rVV10 refined 2. No path began from the second, lower band with the layers changing roles, which might have led to a lower one.", "barrier_meV_per_formula_unit": {"r²SCAN+rVV10": 15.8, "r²SCAN": 10.4, "PBEsol": 19.3, "LDA": 23.8, "HSE06": 7.0}, "PET-MAD": {"deepest_well_on_the_way_under_both_polar_states_meV_per_formula_unit": 3}, "r²SCAN+rVV10": {"barrier_eV_per_cell": 0.51, "barrier_over_the_lowest_uniform_one": 0.47, "rows_of_oxygen_at_the_top": {"under a fifth of the way": 0, "on their way": 6, "over four fifths of the way": 10}}, "top": {"r²SCAN+rVV10": {"a_b_c_A": [5.284, 5.03, 5.065], "volume_per_cation_site_A3": 33.65, "by_element": {"Al": {"coordination": 4.2, "bond_A": 1.848, "bader_charge_e": 2.59}, "Hf": {"coordination": 6.1, "bond_A": 2.104, "bader_charge_e": 2.73}, "Zr": {"coordination": 6.4, "bond_A": 2.135, "bader_charge_e": 2.69}, "W": {"coordination": 5.6, "bond_A": 1.902, "bader_charge_e": 3.17}, "O": {"coordination": 3.0, "bond_A": 2.088, "bader_charge_e": -1.36}}, "mean_anion_shifts_from_fluorite_A": {"tetragonal_along_a": 0.376, "polar_along_c": -0.124, "antipolar_along_c": 0.168}}, "gap_eV": {"r²SCAN+rVV10": 3.13, "HSE06": 4.18}}}, "changes": {"from": "Hf0.5Zr0.5O2, stress-free", "the barrier to uniform reversal by the tetragonal structure, in meV per formula unit": {"r²SCAN+rVV10": -28.6, "r²SCAN": -30.5, "PBEsol": -25.1, "LDA": -20.5, "HSE06": -33.1, "methods_agree_on_the_sign": "yes"}, "the barrier to uniform reversal with the layers changing roles, in meV per formula unit": {"r²SCAN+rVV10": -47.6, "r²SCAN": -43.1, "PBEsol": -43.2, "LDA": -46.4, "HSE06": -39.5, "methods_agree_on_the_sign": "yes"}, "the barrier to uniform reversal across the cation planes, in meV per formula unit": {"r²SCAN+rVV10": 4.0, "r²SCAN": -0.6, "PBEsol": -0.8, "LDA": -3.4, "HSE06": 1.8, "methods_agree_on_the_sign": "no"}, "the barrier on the lowest free path found, in meV per formula unit": {"r²SCAN+rVV10": -41.0, "r²SCAN": -51.0, "PBEsol": -37.0, "LDA": -32.1, "methods_agree_on_the_sign": "yes", "note": "The two paths lead to different reversed states, by different routes, which the methods can rank differently."}, "the polarisation that reverses by the tetragonal structure, in μC/cm²": {"r²SCAN+rVV10": -5.9, "r²SCAN": -9.5, "PBEsol": -5.7, "LDA": -4.7, "methods_agree_on_the_sign": "yes"}, "the polarisation that reverses across the cation planes, in μC/cm²": {"r²SCAN+rVV10": 10.3, "r²SCAN": 13.4, "PBEsol": 9.7, "LDA": 6.2, "methods_agree_on_the_sign": "yes"}}, "r²SCAN+rVV10_structure_at_the_top_by_the_tetragonal_structure": {"cell_A": [[10.531, 0.0, 0.0], [0.0, 10.086, 0.0], [0.0, 0.0, 10.092]], "fractional_positions": {"Al": "0.9905 0.9900 0.0245; 0.4993 0.5046 0.5181", "Hf": "0.9830 0.0085 0.5322; 0.0071 0.2338 0.7919; 0.9886 0.5037 0.5294; 0.0063 0.7545 0.2676; 0.2324 0.2361 0.5393; 0.2296 0.7430 0.5257; 0.5106 0.2515 0.2830; 0.4950 0.2597 0.7620; 0.4906 0.5095 0.0226; 0.5194 0.7409 0.2809; 0.7547 0.0151 0.7809; 0.7229 0.2512 0.0183; 0.7363 0.2477 0.5264; 0.7329 0.7495 0.0243", "Zr": "0.0008 0.2310 0.2664; 0.9914 0.4924 0.0222; 0.0051 0.7512 0.7859; 0.2663 0.0061 0.2772; 0.2608 0.9975 0.7798; 0.2407 0.2423 0.0326; 0.2524 0.4956 0.7752; 0.2446 0.7474 0.0246; 0.4928 0.0056 0.0216; 0.4906 0.0043 0.5247; 0.5007 0.7385 0.7607; 0.7624 0.9984 0.2706; 0.7696 0.5011 0.2781; 0.7592 0.5107 0.7753; 0.7441 0.7465 0.5304", "W": "0.2637 0.5106 0.2858", "O": "0.1572 0.1290 0.1706; 0.1020 0.1258 0.4129; 0.1347 0.1098 0.6642; 0.0955 0.1040 0.9251; 0.0815 0.3544 0.1280; 0.1888 0.3797 0.3810; 0.0788 0.3529 0.6275; 0.1553 0.3539 0.8819; 0.1633 0.6120 0.1604; 0.1056 0.6135 0.3945; 0.1427 0.6096 0.6477; 0.1031 0.6136 0.9051; 0.0804 0.8590 0.1095; 0.1685 0.8577 0.3668; 0.0776 0.8534 0.6174; 0.1715 0.8448 0.8621; 0.4024 0.1462 0.1467; 0.3555 0.1513 0.3991; 0.3858 0.1259 0.6484; 0.3471 0.1351 0.8974; 0.3217 0.4098 0.1403; 0.4258 0.4230 0.3692; 0.3323 0.3676 0.6446; 0.4043 0.3884 0.8881; 0.4028 0.6474 0.1401; 0.3417 0.6500 0.3766; 0.4005 0.6161 0.6245; 0.3521 0.6345 0.8870; 0.3270 0.9087 0.1080; 0.4253 0.9001 0.3608; 0.3326 0.8827 0.6180; 0.4197 0.8929 0.8653; 0.6489 0.1182 0.1494; 0.6043 0.1153 0.4012; 0.6371 0.1256 0.6533; 0.5941 0.1286 0.8960; 0.5733 0.3609 0.1221; 0.6740 0.3493 0.3632; 0.5724 0.3692 0.6080; 0.6522 0.3699 0.8696; 0.6504 0.6158 0.1546; 0.6008 0.6096 0.4138; 0.6491 0.6287 0.6594; 0.5998 0.6241 0.9018; 0.5836 0.8608 0.1273; 0.6709 0.8507 0.3716; 0.5830 0.8621 0.6212; 0.6644 0.8713 0.8806; 0.9105 0.0997 0.1458; 0.8513 0.1350 0.3989; 0.8881 0.1459 0.6512; 0.8449 0.1515 0.8974; 0.8331 0.3757 0.1232; 0.9300 0.3924 0.3697; 0.8224 0.4073 0.6088; 0.9123 0.3977 0.8621; 0.9095 0.6143 0.1580; 0.8578 0.6357 0.4036; 0.8970 0.6400 0.6538; 0.8531 0.6421 0.9048; 0.8397 0.8630 0.1396; 0.9203 0.8950 0.3781; 0.8289 0.9031 0.6274; 0.9194 0.9083 0.8801"}}, "notes_on_the_results": {"doubts": ["In LDA the band with the layers changing roles turns sharply at its highest image, which thus wasn't climbing when the band ended. So that barrier is only that image's height, and may be no saddle's.", "On the free path HSE06 has only a point at the r²SCAN+rVV10 top, and is much lower there. Its own top may lie elsewhere on that path and be higher.", "The free path's top lies at 0.66 eV a cell in PET-MAD and 0.51 in r²SCAN+rVV10, where an atom has moved 0.56 Å from the path. So the search is a poor guide here, and it wasn't tested that this saddle still joins the two states."]}, "run_times": ["tighter r²SCAN+rVV10 relaxations of the phases in our DFT code, 13 runs (96 atoms): 62 to 100 s each on 8 vCPUs (AMD EPYC 9755).", "one route's r²SCAN+rVV10 relaxations and elastic bands in our DFT code, with starts and steps from PET-MAD, 5 runs (96 atoms): 867 to 1,878 s each on 8 vCPUs (AMD EPYC 9755).", "a search for paths with PET-MAD, and its r²SCAN+rVV10 saddles in our DFT code, 2 runs (96 atoms): 841 to 2,038 s each on 16 vCPUs (AMD EPYC 9755, Intel Xeon 6975P-C).", "r²SCAN+rVV10 single points in our DFT code, with a search for lower electronic states and Bader charges (96 atoms): 1,586 s on 8 vCPUs (AMD EPYC 9755).", "the phases, bands and saddle relaxed again in r²SCAN, in our DFT code, with steps from PET-MAD (96 atoms): 2,756 s on 8 vCPUs (AMD EPYC 9755).", "tighter r²SCAN relaxations of the phases in our DFT code (96 atoms): 307 s on 8 vCPUs (AMD EPYC 9755).", "r²SCAN single points in our DFT code, with a search for lower electronic states (96 atoms): 935 s on 8 vCPUs (AMD EPYC 9755).", "the phases, bands and saddle relaxed again in PBEsol, in our DFT code, with steps from PET-MAD (96 atoms): 1,710 s on 8 vCPUs (AMD EPYC 9755).", "tighter PBEsol relaxations of the phases in our DFT code (96 atoms): 195 s on 8 vCPUs (AMD EPYC 9755).", "PBEsol single points in our DFT code, with a search for lower electronic states (96 atoms): 173 s on 8 vCPUs (AMD EPYC 9755).", "the phases, bands and saddle relaxed again in LDA, in our DFT code, with steps from PET-MAD (96 atoms): 1,980 s on 8 vCPUs (AMD EPYC 9755).", "tighter LDA relaxations of the phases in our DFT code (96 atoms): 152 s on 8 vCPUs (AMD EPYC 9755).", "LDA single points in our DFT code, with a search for lower electronic states (96 atoms): 202 s on 8 vCPUs (AMD EPYC 9755).", "HSE06 single points in our DFT code, with a search for lower electronic states, 3 runs (96 atoms): 14 to 120 s each on one H100.", "r²SCAN+rVV10 single points in our DFT code, with a search for lower electronic states and Berry phases (96 atoms): 2,092 s on 8 vCPUs (AMD EPYC 9755).", "r²SCAN single points in our DFT code, with a search for lower electronic states and Berry phases (96 atoms): 2,357 s on 8 vCPUs (AMD EPYC 9755).", "PBEsol single points in our DFT code, with a search for lower electronic states and Berry phases (96 atoms): 594 s on 8 vCPUs (AMD EPYC 9755).", "LDA single points in our DFT code, with a search for lower electronic states and Berry phases (96 atoms): 477 s on 8 vCPUs (AMD EPYC 9755).", "r²SCAN+rVV10 single points in our DFT code, with a search for lower electronic states, 3 runs (96 atoms): 235 to 328 s each on 8 vCPUs (AMD EPYC 9755)."]}